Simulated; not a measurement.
{"formula": "Mn2Pd3Au4", "space_group": "C2/m", "property": "altermagnetism and spin splitting", "method": {"name": "r²SCAN", "program": "dft", "known_error": "Its classing of a given order agreed with a second analysis for all 137 antiferromagnets in our tests, so it is as sure as the calculated order and structure."}, "notes": ["In the calculated order, spins are opposed in all of the Mn–Mn pairs at 2.92 Å and in none at 3.93 Å. The real crystal's pattern can be another.", "The values leave out spin–orbit coupling.", "The remaining notes are on the crystal's structure and ground state.", "r²SCAN can give a metal moments that are too large, or that the real one lacks, and can choose the wrong order."], "structure": {"cell": {"a": 12.168, "b": 3.951, "c": 6.347, "beta": 108.86}, "sites": [["Mn", "4i", 0.3394, 0, 0.005], ["Pd", "2a", 0, 0, 0], ["Pd", "4i", 0.116, 0, 0.6826], ["Au", "4i", 0.2218, 0, 0.3186], ["Au", "4i", 0.4461, 0, 0.6689]], "relaxed_in": "r²SCAN", "starting_structure": "a calculated one from the Alexandria database"}, "values": {"is_altermagnet": false, "largest_spin_moment_within_a_sphere_μB": 4.22}, "ground_state": {"method": "r²SCAN", "program": "dft", "energy_above_hull_meV_per_atom": 34, "magnetic_order": "antiferromagnetic"}, "notes_on_the_results": {"notes": ["It isn't an altermagnet, since a translation takes one spin's atoms to the other's, which makes the two spins' bands the same at every k-point. None of the orders that were searched is one."]}}